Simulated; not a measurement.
{"formula": "LaI2Br", "space_group": "Cmcm", "property": "effective masses", "method": {"name": "r²SCAN+rVV10 without spin–orbit coupling or phonons, as the bare bands' conductivity masses, averaged over each edge's carriers at 300 K", "program": "The DFT code and BoltzTraP2 26.3.1", "known_error": "In our tests against HSE06 with spin–orbit coupling, r²SCAN's mean masses were 8% off for the electrons of 12 semiconductors and 13% off for the holes of nine, which were mostly too light."}, "notes": ["The layers lie in the ac plane.", "A carrier's mass is the harmonic mean over directions.", "The distance to the next band is the least at one k-point, among the states within 0.1 eV of the edge.", "Spin–orbit coupling on its heavy atoms can change the masses markedly.", "Coordinates of k are in the reciprocal axes of the conventional cell.", "The remaining notes are on the crystal's structure and ground state.", "The gap of a halide in r²SCAN+rVV10 is typically 25 to 35% too narrow, by our tests.", "With spin–orbit coupling a gap in r²SCAN+rVV10 is usually too narrow, so it needn't be nearer the real one than the gap without."], "structure": {"cell": {"a": 4.335, "b": 13.704, "c": 9.965}, "sites": [["La", "4c", 0, 0.2399, 0.25], ["I", "8f", 0, 0.1387, 0.5634], ["Br", "4c", 0, 0.5925, 0.25]], "relaxed_in": "r²SCAN+rVV10", "starting_structure": "a calculated one, made by putting other elements into a structure from the Materials Project or the Crystallography Open Database and relaxing it with the learned potential PET-OMat"}, "values": {"electron_mass_mₑ": 1.9, "electron_masses_by_direction_mₑ": {"along b": 1.7, "along a": 1.9, "along c": 2.2}, "electron_mass_within_layers_mₑ": 2.0, "electron_density_of_states_mass_mₑ": 1.8, "effective_density_of_conduction_states_at_300_K_per_cm3": 6.3e+19, "conduction_bottom_at": "zone-boundary point k = (0, 1, 0)", "distance_to_the_next_conduction_band_eV": 0.08, "hole_mass_mₑ": 0.9, "hole_masses_by_direction_mₑ": {"along c": 0.38, "along a": 2.9, "along b": 3.2}, "hole_mass_within_layers_mₑ": 0.66, "hole_density_of_states_mass_mₑ": 1.4, "effective_density_of_valence_states_at_300_K_per_cm3": 4.3e+19, "valence_top_at": "Γ", "distance_to_the_next_valence_band_eV": 0.21}, "ground_state": {"method": "r²SCAN+rVV10", "program": "dft", "energy_above_hull_meV_per_atom": 8, "magnetic_order": "none"}, "run_times": {"this_property": ["r²SCAN+rVV10 single point with band energies, 2 runs (8 atoms, 48 k-points): 17 s (bands at 52 k-points) and 26 s (bands at 53 k-points) on 4 vCPUs (Intel Xeon).", "r²SCAN+rVV10 single point with band energies, 4 runs (8 atoms, 48 k-points): from 11 s (bands at 183 k-points) to 15 s (bands at 320 k-points) on 16 vCPUs, summing to 50 s.", "BoltzTraP2, band interpolation and Boltzmann transport (8 atoms, 11 bands, 507 irreducible k-points): 29 s on 4 vCPUs (AMD EPYC).", "Together these used 18 vCPU-minutes."]}}